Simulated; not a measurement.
{"formula": "ScGeMoO6", "space_group": "P4_2nm", "property": "altermagnetism and spin splitting", "method": {"name": "r²SCAN+U (U = 2.7 eV on Mo)", "program": "dft", "known_error": "Its classing of a given order agreed with a second analysis for all 137 antiferromagnets in our tests, and r²SCAN overstated the largest splitting by 40% in the one metal that we set against photoemission (Yang et al., arXiv:2405.12575)."}, "notes": ["These values belong to the calculated collinear order, which may well not be the real one, and another order would have others.", "The remaining notes are on the crystal's structure and ground state.", "The gap in r²SCAN+U may be too narrow, but a U on Mo or W can also open a gap in a crystal that is really a metal.", "r²SCAN+U can choose the wrong magnetic order, or give one to a crystal that really has none.", "A U can give moments to a compound with one d electron that really has none, as it does the metal SrVO₃, and VO₂, whose ions really pair."], "structure": {"cell": {"a": 4.59, "c": 9.198}, "sites": [["Sc", "2a", 0, 0, 0], ["Ge", "2a", 0, 0, 0.3373], ["Mo", "2a", 0, 0, 0.6687], ["O", "4c", 0.1839, 0.1839, 0.4988], ["O", "4c", 0.2036, 0.2036, 0.1845], ["O", "4c", 0.2101, 0.2101, 0.8319]], "relaxed_in": "r²SCAN+U (U = 2.7 eV on Mo)", "starting_structure": "a calculated one from the Alexandria database"}, "values": {"is_altermagnet": true, "largest_spin_moment_within_a_sphere_μB": 0.55, "wave_type": "d", "mean_splitting_in_the_top_1_eV_of_filled_states_eV": 0.015, "mean_splitting_in_the_bottom_1_eV_of_empty_states_eV": 0.06, "largest_splitting_in_those_filled_states_eV": 0.103, "is_clearly_below_other_sorts_of_order": false, "best_other_order_less_best_altermagnet_meV_per_magnetic_atom": 0.4}, "ground_state": {"method": "r²SCAN+U", "program": "dft", "energy_above_hull_meV_per_atom": 51, "magnetic_order": "antiferromagnetic"}, "notes_on_the_results": {"notes": ["In the calculated order, spins are parallel out to 4.59 Å, and opposed in all of the Mo–Mo pairs at 5.63 Å and in none at 6.49 Å. The real crystal's pattern can be another.", "It is an altermagnet, of d-wave type. No translation or inversion takes one spin's atoms to the other's, but a fourfold screw rotation does. So the two spins' bands are split, with a sign that changes across two surfaces through Γ. Of the orders that were searched, the best that isn't an altermagnet lies within 0.5 meV per Mo of it, which is too close to rank. That compares the best order of each sort on the structure and k-points of the search's rougher runs, and so leaves out what each gains by relaxing. An order that alternates from cell to cell is no altermagnet. For each of the 5 distinct ways to double the cell, the one that is most like this order was also run, with no atom moved from this order's own relaxed structure. The lowest of those, which alternates across the (101) planes, lies 2.8 meV per Mo higher. The energy that is given for the best other order counts the lowest of the doubled cells too.", "The splittings leave out spin–orbit coupling, and are between each band and the same band of the other spin at its k-point. A mean splitting is over a mesh of 1,009 k-points that is skewed to keep off the planes where symmetry allows no splitting. The largest splitting found in the top 1 eV of the filled states is 0.10 eV, between −0.12 and −0.02 eV from the valence top, at a point near k = (0.21, 0.21, 0.5). Bands are paired in order of energy, which understates a splitting where they cross. Here k is in the reciprocal axes of the conventional cell."]}, "run_times": {"this_property": ["r²SCAN+U single point with band energies (18 atoms, 192 k-points, bands at 504 k-points, spin-polarised): 78 s on 16 vCPUs (AMD EPYC).", "r²SCAN+U single point (18 atoms, 128 k-points, spin-polarised): 38 s on 4 vCPUs (AMD EPYC).", "r²SCAN+U single point, 5 runs (36 atoms, 64 k-points, spin-polarised): 20 to 39 s each on 16 vCPUs (AMD EPYC), summing to 2.6 min.", "Together these used 65 vCPU-minutes."]}}